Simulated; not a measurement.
{"formula": "Ta6MnGa2", "space_group": "P-62m", "property": "Bader charges", "method": {"name": "r²SCAN, with Bader's analysis of the density", "program": "our DFT code", "known_error": "In our tests on over 100 crystals, our DFT code's and VASP's mean charges of an element differed by 0.01 e in the median, and by about 0.3 e at most, in perchlorates, where our DFT code's match a calculation with all the electrons."}, "notes": ["Sites are numbered by element in the order of the structure's list, and are given only where an element's atoms differ by 0.05 e or more.", "A Bader charge is not an oxidation state: in a salt it's usually smaller, and in an alloy it also counts how the atoms share the space.", "Our own script averages the atoms' charges, and gives any maximum of the density on a bond between two like atoms of a non-metal or metalloid to those atoms.", "Electrons between the atoms, as in an electride, count as an atom's unless the density has a maximum there.", "The values leave out spin–orbit coupling."], "values": {"mean_charges_e": {"Ta": 0.58, "Mn": -1.24, "Ga": -1.11}, "charges_of_unlike_sites_e": {"Ta1": 0.62, "Ta2": 0.53}, "mean_basin_volumes_Å3": {"Ta": 16.5, "Mn": 14.8, "Ga": 17.3}}, "structure": {"cell": {"a": 7.306, "c": 3.215}, "sites": [["Ta", "3f", 0.4033, 0, 0], ["Ta", "3g", 0.7442, 0, 0.5], ["Mn", "1a", 0, 0, 0], ["Ga", "2d", "1/3", "2/3", 0.5]], "relaxed_in": "r²SCAN", "starting_structure": "a calculated one from the Open Quantum Materials Database"}, "ground_state": {"method": "r²SCAN", "program": "our DFT code", "energy_above_hull_meV_per_atom": 60, "magnetic_order": "none"}, "run_times": {"this_property": ["Our DFT code, r²SCAN single point with Bader charges (9 atoms, 735 k-points): 49 s on 4 vCPUs (Intel Xeon)."]}}